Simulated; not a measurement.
{"formula": "Li2TlCrBr6", "space_group": "R3", "property": "effective masses", "method": {"name": "r²SCAN+U+rVV10 without spin–orbit coupling or phonons, as the bare bands' conductivity masses, averaged over each edge's carriers at 300 K", "program": "The DFT code and BoltzTraP2 26.3.1"}, "notes": ["A carrier's mass is the harmonic mean over directions.", "The distance to the next band is the least at one k-point, among the states within 0.1 eV of the edge.", "A density-of-states mass is that of one band with both spins which would hold as many carriers.", "Spin–orbit coupling on its heavy atoms can change the masses markedly.", "The moments are held in their order, which a real crystal may have lost at 300 K. Another order, even of nearly the same energy, can halve or double a heavy mass.", "These masses can depend strongly on the U, and with the same U two codes differed by a quarter in one of our tests. Real carriers in such a crystal may hop as small polarons, which are left out.", "Coordinates of k are in the reciprocal axes of the conventional cell.", "The remaining notes are on the crystal's structure and ground state.", "In our tests on five chlorides and bromides, the gap in r²SCAN with a U was up to 1.5 eV too narrow.", "r²SCAN+U+rVV10 can choose the wrong magnetic order, or give one to a crystal that really has none."], "caution": "Some of these results are doubtful; see the notes after them.", "values": {"electron_mass_mₑ": 2.4, "electron_masses_by_direction_mₑ": {"in the ab plane": 2.1, "along c": 3.0}, "electron_density_of_states_mass_mₑ": 2.5, "effective_density_of_conduction_states_at_300_K_per_cm3": 9.9e+19, "conduction_bottom_at": "zone-boundary point k = (0.5, 0, 0.5)", "distance_to_the_next_conduction_band_of_its_spin_eV": 0.12, "distance_to_the_conduction_bottom_of_the_other_spin_eV": 1.56, "hole_mass_mₑ": 3.1, "hole_masses_by_direction_mₑ": {"in the ab plane": 2.4, "along c": 8.3}, "hole_density_of_states_mass_mₑ": 6.8, "effective_density_of_valence_states_at_300_K_per_cm3": 4.5e+20, "valence_top_at": "near k = (0.12, 0.13, 0.5)", "distance_to_the_next_valence_band_of_its_spin_eV": 0.6, "distance_to_the_valence_top_of_the_other_spin_eV": 0.06}, "structure": {"cell": {"a": 6.901, "c": 19.283}, "sites": [["Li", "3a", 0, 0, 0], ["Li", "3a", 0, 0, 0.4771], ["Tl", "3a", 0, 0, 0.1888], ["Cr", "3a", 0, 0, 0.6668], ["Br", "9b", 0.0163, 0.5965, 0.254], ["Br", "9b", 0.0318, 0.349, 0.4057]], "relaxed_in": "r²SCAN+U+rVV10 (U = 1 eV on Cr)", "starting_structure": "a calculated one from the Alexandria database"}, "ground_state": {"method": "r²SCAN+U+rVV10", "program": "dft", "energy_above_hull_meV_per_atom": 69, "magnetic_order": "ferromagnetic", "kind_of_order_is_decided_in_this_method": false}, "notes_on_the_results": {"notes": ["HSE06 puts the valence top at zone-boundary point k = (0, 0, 1.5), so the holes' masses may differ from these.", "The remaining notes are on the crystal's structure and ground state.", "Started from a learned potential's guess instead, DFT relaxes the crystal into another form, with space group R-3 and 28.52 Å³ per atom, which is 35 meV per atom lower, and which the energy above the hull doesn't count.", "The magnetic order is undecided, since the lowest states are too close to rank with confidence.", "The gap depends on the order: in r²SCAN+U+rVV10 and on the same k-points, another state, with opposed spins and no net moment, has a gap that is 0.07 eV wider."], "on_the_method": {"known_error": "We have no test on magnets or on bands as narrow as its holes', whose masses depend strongly on the functional and the U, and whose real carriers often hop as small polarons."}}, "run_times": {"this_property": ["r²SCAN+U+rVV10 single point with band energies, 6 runs (10 atoms, 200 k-points, spin-polarised): from 13 s (bands at 1 k-point) to 96 s (bands at 320 k-points) on 16 vCPUs, summing to 4.1 min.", "BoltzTraP2, band interpolation and Boltzmann transport (10 atoms, 4 bands, 543 irreducible k-points): 9 s on 4 vCPUs (AMD EPYC).", "Together these used 66 vCPU-minutes."]}}